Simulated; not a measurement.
{"formula": "KNdTe4", "space_group": "P4/nbm", "property": "large polarons", "method": {"name": "r²SCAN+rVV10, by Fröhlich's model and Feynman's solution of it, from the band masses, the Born charges and the vibrations at Γ, with the response to a field in r²SCAN", "program": "our DFT code", "known_error": "In our tests on six simple semiconductors and halides, the electrons' coupling lay within 20% of the value that follows from measurements in five (listed by Devreese, arXiv:cond-mat/0004497) and was half of it in CuCl (whose measured phonon we took from memory), and holes, edges of d or f bands and compounds of Pb, Bi or Po weren't tested; none of those tests used our PAW files with 4f in the core."}, "notes": ["Spin–orbit coupling is left out. Where an edge is made of the levels of Te, other than s levels, it can change that carrier's mass severalfold, and the other values change with the mass.", "With 4f held in the core, the band edges are those of the other electrons, and the real crystal may have a 4f level between them.", "Masses are in electron masses, at the polar phonons' energy from each band edge, and α is the Fröhlich coupling. The model leaves out short-range forces, which can trap a carrier whatever its α.", "Here k is in the reciprocal vectors of the cell that is given.", "The remaining notes are on the crystal's structure and ground state.", "Nd is calculated as trivalent, with its 4f electrons held in the core, so their moment and levels are left out. Its PAW file is pslibrary's, regenerated with an added f projector that was set by agreement with VASP.", "Without spin–orbit coupling, a narrow gap in r²SCAN+rVV10 of a compound of Sb, Te, Hg or Tl can be too wide as well as too narrow.", "The ground state's values with spin–orbit coupling are our DFT code's without it, plus the changes that VASP finds in r²SCAN, since our DFT code can't add it with our PAW files that hold 4f electrons in the core."], "caution": "Some of these results are doubtful; see the notes after them.", "values": {"electron_frohlich_coupling": 0.775, "electron_polaron_binding_meV": 14, "electron_polaron_mass_m_e": 0.55, "hole_frohlich_coupling": 0.656, "hole_polaron_binding_meV": 12, "hole_polaron_mass_m_e": 0.43, "mean_longitudinal_polar_phonon_meV": 18}, "structure": {"origin_choice": 2, "cell": {"a": 6.921, "c": 8.686}, "sites": [["K", "2a", 0.25, 0.25, 0], ["Nd", "2b", 0.25, 0.25, 0.5], ["Te", "8m", 0.1073, 0.8927, 0.2807]], "relaxed_in": "r²SCAN+rVV10", "starting_structure": "a measured one from the Crystallography Open Database"}, "ground_state": {"method": "r²SCAN+rVV10", "program": "our DFT code", "energy_above_hull_meV_per_atom": 0, "magnetic_order_without_4f_moments": "none"}, "notes_on_the_results": {"notes": ["ε∞ is 8.93 and ε₀ is 11.9, and 1/ε∞ − 1/ε₀, as a mean over directions, is 0.0299. The longitudinal polar modes that screen most lie at about 18 meV.", "Electrons, at a point near k = (0.29, 0.29, 0): the conductivity mass is 0.47, and α uses ⟨√m⟩² = 0.74. Summed over the polar modes, α is 0.77, and with a mean phonon of 18 meV the length √(ħ/2mω) is 16.9 Å. The polaron is bound by 14.0 meV, and its mass is 0.55. With the band's anisotropy, the coupling adds to the polaron's mass, to first order, as α = 0.97 would in a round band. By direction and band, the masses run from about 0.24 to 3.0 or more, so one mass stands for them only roughly.", "Holes, at Γ: the conductivity mass is 0.38, and α uses ⟨√m⟩² = 0.49. Summed over the polar modes, α is 0.66, and with a mean phonon of 18 meV the length √(ħ/2mω) is 20.8 Å. The polaron is bound by 11.9 meV, and its mass is 0.43. With the band's anisotropy, the coupling adds to the polaron's mass, to first order, as α = 0.81 would in a round band. By direction and band, the masses run from about 0.25 to 6.1 or more, so one mass stands for them only roughly.", "Each band within 0.12 eV of an edge is calculated out to 0.4 Å⁻¹ from it, and interpolated smoothly between the calculated directions. The conductivity mass is from the carriers' mean squared speed in those bands, by Boltzmann's weights. Their kT is set to two fifths of the phonons' energy, so that a parabolic band's current would be carried at that energy.", "For the coupling and the range of masses, a band is taken as a parabola in each direction, which understates α and the polaron's mass where it flattens further out. Where it doesn't reach the phonons' energy, the parabola is fitted where it comes nearest to that, and is rough. In the coupling, a split-off band counts by its Boltzmann factor at 300 K, or is left out if it's over 0.04 eV away and flat in some direction. A polaron's mass is the conductivity mass times the factor that Feynman's whole solution gives for the ellipsoid that best fits its band.", "With so narrow a calculated gap, ε∞ and a light band's mass can be far off, and the polarons' values with them."]}, "run_times": {"this_property": ["Our DFT code, r²SCAN+rVV10 finite-difference Γ-point phonons with their ground state (12 atoms, 64 k-points): 7.8 min on 16 vCPUs (Intel Xeon).", "Our DFT code, r²SCAN DFPT permittivity and Born charges with their ground state (12 atoms, 64 k-points, 240-point k-mesh for the field's response in a reduced basis): 6.5 min on 16 vCPUs (AMD EPYC).", "Our DFT code, r²SCAN+rVV10 single point with band energies, 2 runs (12 atoms, 64 k-points): 8 s (bands at 92 k-points) and 18 s (bands at 49 k-points) on 16 vCPUs.", "Our DFT code, r²SCAN+rVV10 single point with band energies (12 atoms, 64 k-points, bands at 1 k-point): 24 s on 4 vCPUs (Intel Xeon).", "Together these used 4.0 vCPU-hours."]}}